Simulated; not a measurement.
{"formula": "Y2Cu2O2TeSe", "space_group": "P4mm", "property": "Bader charges", "method": {"name": "r²SCAN, with Bader's analysis of the density", "program": "our DFT code", "known_error": "In our tests on over 100 crystals, our DFT code's and VASP's mean charges of an element differed by 0.01 e in the median, and by about 0.3 e at most, in perchlorates, where our DFT code's match a calculation with all the electrons."}, "notes": ["A Bader charge is not an oxidation state: in a salt it's usually smaller, and in an alloy it also counts how the atoms share the space.", "Our own script averages the atoms' charges, and gives any maximum of the density on a bond between two like atoms of a non-metal or metalloid to those atoms.", "The values leave out spin–orbit coupling.", "The remaining notes are on the crystal's structure and ground state.", "r²SCAN puts Cu's and Ag's filled d levels too high, so such a compound's gap is typically 0.6 to 1.1 eV too narrow, and can close.", "With spin–orbit coupling a gap in r²SCAN is usually too narrow, so it needn't be nearer the real one than the gap without."], "values": {"mean_charges_e": {"Y": 2.15, "Cu": 0.29, "O": -1.43, "Te": -0.95, "Se": -1.07}, "mean_basin_volumes_Å3": {"Y": 13.7, "Cu": 13.7, "O": 13.0, "Te": 33.0, "Se": 26.1}}, "structure": {"cell": {"a": 3.929, "c": 9.057}, "sites": [["Y", "1a", 0, 0, 0], ["Y", "1b", 0.5, 0.5, 0.241], ["Cu", "2c", 0.5, 0, 0.6492], ["O", "2c", 0.5, 0, 0.1207], ["Te", "1a", 0, 0, 0.4505], ["Se", "1b", 0.5, 0.5, 0.8176]], "relaxed_in": "r²SCAN", "starting_structure": "a calculated one from the Open Quantum Materials Database"}, "ground_state": {"method": "r²SCAN", "program": "our DFT code", "energy_above_hull_meV_per_atom": 67, "magnetic_order": "none"}, "run_times": {"this_property": ["Our DFT code, r²SCAN single point with Bader charges (8 atoms, 256 k-points): 17 s on 4 vCPUs (AMD EPYC)."]}}